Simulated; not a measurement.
{"formula": "Hf2NiPd3", "space_group": "P4mm", "property": "optical response and colour of a metal", "method": {"name": "r²SCAN", "program": "dft", "known_error": "In our tests on 21 metals, its reflectance near 633 nm missed the measured one by 4 percentage points in the median, but by 19 to 28 in copper, TiN and AuAl₂, and in an earlier test by 38 in VN."}, "notes": ["The spectrum is that of independent particles, without local fields or spin–orbit coupling. The free electrons' damping isn't calculated, but taken as 0.1 eV. The transitions between bands are smeared by 0.1 eV, and their lifetimes, which would smooth peaks and dips, are left out.", "A reflectance is a flat surface's at normal incidence, and the colour is that of its mirror reflection in daylight. They and ε are means over polarisations. The film is free-standing and has that mean ε, and the sunlight is AM1.5G. The sphere is far smaller than the wavelength, and a value for a range is a mean over photon energy. The dip is the lowest clear local minimum from 390 to 750 nm, and its place is only rough.", "The lowest plasmon is taken as the first energy at which ε₁ rises through zero with an ε₂ under 2, or under 5 if that zero is sharp. The strongest peak of energy loss can lie far higher. Over 8 eV ε₁ often grazes zero, so the plasmon can be many eV wide, and another zero could have counted. Its energy hasn't been tested against measurement."], "values": {"unscreened_plasma_energy_of_free_electrons_eV": 4.44, "least_unscreened_plasma_energy_over_polarisations_eV": 3.35, "polarisation_of_plasmon_and_onset": "across c", "lowest_plasmon_eV": 11.36, "interband_onset_eV": null, "reflectance_percent": {"450 nm": 39, "550 nm": 39, "633 nm": 40, "650 nm": 40}, "permittivity_at_633_nm": {"ε1": 5.0, "ε2": 10}, "dip_in_reflectance": {"wavelength_nm": 500, "reflectance_percent": 37}, "interband_ε2": {"0.5 eV": 35, "0.75 eV": 29, "1 eV": 22, "1.25 eV": 14, "1.5 eV": 11, "2 eV": 10, "3 eV": 13, "5 eV": 12}, "colour_CIELAB": {"L*": 68, "a*": 2, "b*": 0, "C*": 2}, "sunlight_absorbed_by_an_opaque_piece_percent": 50, "daylight_through_a_10_nm_film_percent": 38, "width_of_hyperbolic_range_eV": 0.0, "absorption_of_a_small_sphere_in_water_um2_per_um3": {"400 to 700 nm": 12, "700 to 1350 nm": 8.1}, "mean_interband_ε2_from_800_to_2500_nm": 21}, "structure": {"cell": {"a": 3.354, "c": 8.61}, "sites": [["Hf", "1a", 0, 0, 0], ["Hf", "1b", 0.5, 0.5, 0.4839], ["Ni", "1a", 0, 0, 0.3327], ["Pd", "1a", 0, 0, 0.649], ["Pd", "1b", 0.5, 0.5, 0.167], ["Pd", "1b", 0.5, 0.5, 0.8354]], "relaxed_in": "r²SCAN", "starting_structure": "a calculated one from the Open Quantum Materials Database"}, "ground_state": {"method": "r²SCAN", "program": "dft", "energy_above_hull_meV_per_atom": 66, "magnetic_order": "none"}, "notes_on_the_results": {"notes": ["The free electrons' plasma energy is 4.44 eV (4.9 across c and 3.4 along c). The plasmon is given for light polarised across c, where the crystal conducts best. That polarisation's ε₁ first rises through zero at 1.77 eV, but with an ε₂ of 12 that is too damped to count as a plasmon. The lowest zero that is sharp, or has little loss, is the plasmon at 11.36 eV.", "Up to 8 eV, the mean ε₂ of the transitions between bands has a local peak of 20 at 3.5 eV. For light polarised across c, the ε₂ of the transitions between bands is already over 1 at 0.3 eV, the lowest energy that is looked at, so no onset is given. A clear window, in which it stays under 1 just above the plasmon, is looked for only where the plasmon lies under 5 eV.", "At 633 nm, depending on the polarisation, it reflects 41% across c and 37% along c, a contrast of 5 points by the unrounded values.", "Between 0.5 and 5 eV, a small sphere of it in water absorbs with its most prominent peak at 2.32 eV, where its cross-section for each volume is 13 μm² per μm³ and ε is 3.7 + 9.7i for the polarisation that absorbs most. By 5 eV that cross-section has risen further, to 44. The sphere's plasmon needs ε₁ near −3.5 and a small ε₂.", "From 1.05 eV to 1.76 eV, ε₁ is negative for one polarisation and positive for another, and that is the widest of several such stretches. But to count as hyperbolic it has to be larger in size than ε₂ in both, and no such range is 0.05 eV wide. Within that stretch it comes nearest at 1.34 eV, where ε is −8.6 + 15i across c and 5.7 + 10i along c."]}, "run_times": {"this_property": ["r²SCAN single point with independent-particle optics (6 atoms, 588 k-points, 147-point k-mesh for the optics, 124 bands, k·p interpolation between the k-points): 62 s on 4 vCPUs (Intel Xeon)."]}}